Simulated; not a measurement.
{"formula": "RhPd", "space_group": "P3m1", "property": "electric field gradients and quadrupole couplings", "method": {"name": "r²SCAN", "program": "our DFT code", "known_error": "In our tests on 74 crystals, 83 quadrupole couplings of various elements lay typically 10% from the measured ones, and within 25% four times in five, though small ones can be far off."}, "notes": ["The gradients are for atoms at rest. Vzz is the tensor's principal value of largest size. A coupling is the size of eQVzz/h, for the isotope's tabulated quadrupole moment Q (Stone, IAEA, INDC(NDS)-0833, 2021). A site's number counts its element's sites in the structure's order."], "caution": "Some of these results are doubtful; see the notes after them.", "structure": {"cell": {"a": 2.724, "c": 8.922}, "sites": [["Rh", "1a", 0, 0, 0], ["Rh", "1b", "1/3", "2/3", 0.2364], ["Pd", "1a", 0, 0, 0.4892], ["Pd", "1c", "2/3", "1/3", 0.7484]], "relaxed_in": "r²SCAN", "starting_structure": "a calculated one from the Alexandria database"}, "values": {"sites": {"Rh1": {"Vzz_1e21_V_per_m2": 1.49, "asymmetry": 0.0}, "Rh2": {"Vzz_1e21_V_per_m2": 1.46, "asymmetry": 0.0}, "Pd1": {"Vzz_1e21_V_per_m2": 1.07, "asymmetry": 0.0, "Vzz_axis": "along c", "isotope": "105Pd", "quadrupole_coupling_size_MHz": 17.0, "highest_NQR_line_MHz": 5.11}, "Pd2": {"Vzz_1e21_V_per_m2": 1.93, "asymmetry": 0.0, "Vzz_axis": "along c", "isotope": "105Pd", "quadrupole_coupling_size_MHz": 30.8, "highest_NQR_line_MHz": 9.24}}}, "ground_state": {"method": "r²SCAN", "program": "our DFT code", "energy_above_hull_meV_per_atom": 59, "magnetic_order": "none", "kind_of_order_is_decided_in_this_method": false}, "notes_on_the_results": {"notes": ["By Löwdin's projections, Pd1's d orbitals hold 9.27 electrons, and dxy + dx²−y² − (dxz + dyz)/2 − dz² is 0.00, with z along the axis of Vzz; Pd2's d orbitals hold 9.26 electrons, and dxy + dx²−y² − (dxz + dyz)/2 − dz² is +0.04, with z along the axis of Vzz. These counts move charge from anions to cations, so they compare only between sites with like neighbours, and to about 0.03 electron. A positive imbalance makes Vzz more positive, but uneven p orbitals, which aren't counted, often outweigh it.", "The gradient at Pd1 and Pd2 is what is left of large parts that cancel. In our repeats of gradients over 0.3 × 10²¹ V/m² that passed our other checks, our DFT code's and VASP's sizes differed by over a quarter at 3 of 36 sites of Pd and 12 of 55 of Pt.", "At Rh1 and Rh2, a coarser mesh of k-points may change the gradient by up to a quarter, or by 0.04 × 10²¹ V/m² where it is small.", "The remaining notes are on the crystal's structure and ground state.", "Another structure of this formula, one from Alexandria in space group R-3m, lies 16 meV per atom below the crystal.", "The magnetic order is undecided, since the lowest states are too close to rank with confidence."]}, "run_times": {"this_property": ["Our DFT code, r²SCAN single point with electric field gradients (4 atoms, 21,853 k-points): 56 s on 16 vCPUs (Intel Xeon).", "Our DFT code, r²SCAN single point with electric field gradients (4 atoms, 7,803 k-points): 90 s on 4 vCPUs (Intel Xeon).", "Our DFT code, r²SCAN single point (4 atoms, 4,500 k-points): 65 s on 4 vCPUs (Intel Xeon).", "Together these used 25 vCPU-minutes."]}}